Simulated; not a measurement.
{"formula": "TeSe2O6", "space_group": "P2_1/c", "property": "dielectric response", "method": {"name": "r²SCAN perturbation theory, at 0 K", "program": "dft", "known_error": "In our tests against measurements, in r²SCAN, electronic permittivities of main-group and closed-shell compounds were typically 4% too high (65 crystals)."}, "notes": ["The indices and the reflectance, at normal incidence, hold well below the gap and above the vibrations, and the polarisability is by Clausius and Mossotti's relation. A single permittivity is a mean over directions, and the single index and the reflectance follow from the mean electronic permittivity. The principal indices are listed lowest first, and the birefringence is their spread.", "Tensors have x along a and y in the plane of a and b, and a Born tensor is that of the atom at its site's listed position, with a row for each direction of the field. An element's sites are numbered in the structure's order.", "The listed frequencies are harmonic, at Γ and transverse, with each degenerate set given once, and a negative one is imaginary. Stability away from Γ wasn't calculated.", "The values leave out spin–orbit coupling.", "The remaining notes are on the crystal's structure and ground state.", "The gap in r²SCAN is typically 20 to 30% too narrow, by our tests.", "With spin–orbit coupling a gap in r²SCAN is usually too narrow, so it needn't be nearer the real one than the gap without."], "values": {"static_permittivity": null, "electronic_permittivity": 4.75, "ionic_permittivity": null, "refractive_index": 2.18, "principal_refractive_indices": [2.0, 2.251, 2.274], "birefringence": 0.275, "reflectance_below_the_gap": 0.137, "electronic_polarisability_Å3_per_formula_unit": 19.6, "static_permittivity_tensor": null, "electronic_permittivity_tensor": [[4.95, 0, 0.46], [0, 5.07, 0], [0.46, 0, 4.22]], "born_charges_e": [{"site": "Te", "mean": 7.12, "tensor": [[7.63, -0.76, 0.01], [0.8, 7.22, 0.02], [1.31, 0.59, 6.53]]}, {"site": "Se", "mean": 3.35, "tensor": [[3.57, 0.46, 1.65], [-0.1, 4.21, -0.74], [0.47, -1.5, 2.27]]}, {"site": "O1", "mean": -2.13, "tensor": [[-2.96, -1.07, 1.7], [-1.57, -1.47, 1.24], [1.3, 0.72, -1.97]]}, {"site": "O2", "mean": -2.49, "tensor": [[-1.26, -1.25, -0.56], [-1.77, -4.85, -1.06], [-0.99, -2.58, -1.37]]}, {"site": "O3", "mean": -2.29, "tensor": [[-3.17, -1.27, -2.8], [-1.56, -1.5, -1.45], [-1.43, -0.71, -2.19]]}], "infrared_active_frequencies_cm-1": [-168, -167, -129, -82, 31, 66, 85, 111, 118, 126, 131, 153, 158, 206, 223, 311, 317, 335, 340, 425, 431, 545, 559, 578, 592, 770, 781], "permittivity_that_each_adds": null, "other_optical_frequencies_cm-1": [19, 40, 87, 105, 108, 129, 135, 142, 231, 238, 266, 298, 329, 334, 360, 366, 430, 453, 658, 668, 669, 796, 809, 819], "highest_polar_longitudinal_frequency_cm-1": 809}, "structure": {"cell": {"a": 4.93, "b": 8.901, "c": 7.157, "beta": 109.36}, "sites": [["Te", "2a", 0, 0, 0], ["Se", "4e", 0.3584, 0.1459, 0.6765], ["O", "4e", 0.0958, 0.0486, 0.7306], ["O", "4e", 0.2504, 0.1723, 0.1893], ["O", "4e", 0.37, 0.6478, 0.5986]], "relaxed_in": "r²SCAN", "starting_structure": "a calculated one from the Open Quantum Materials Database"}, "ground_state": {"method": "r²SCAN", "program": "dft", "energy_above_hull_meV_per_atom": 72, "magnetic_order": "none"}, "notes_on_the_results": {"notes": ["The static permittivity is too unsure to count as a result. A vibration at Γ is imaginary, at 168i cm⁻¹, so in r²SCAN the crystal would distort, unless zero-point motion or heat holds it. The ions' response holds only at a minimum. Moving the atoms along the vibration at 168i cm⁻¹ would lower the space group to P2_1. From the electrons and the real vibrations alone, the static permittivity would be 37.9 along b, and from 13.2 to 24.7 in the plane of a and c, with a mean of 25.3.", "The lowest optical vibration's kinetic energy is 81% O, and the highest one's 92% O.", "By site, the lowest vibration's kinetic energy is 41% O2 and 31% O3.", "The structure's symmetry forbids piezoelectricity."]}, "run_times": {"this_property": ["r²SCAN DFPT Γ-point phonons, permittivity and Born charges with their ground state (18 atoms, 48 k-points, further k-points of its own for the field's response): 1.7 min on 16 vCPUs (AMD EPYC)."]}}